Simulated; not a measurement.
{"formula": "PtAgAu2", "space_group": "Cmmm", "property": "Bader charges", "method": {"name": "r²SCAN, with Bader's analysis of the density", "program": "our DFT code", "known_error": "In our tests on over 100 crystals, our DFT code's and VASP's mean charges of an element differed by 0.01 e in the median, and by about 0.3 e at most, in perchlorates, where our DFT code's match a calculation with all the electrons."}, "notes": ["A Bader charge is not an oxidation state: in a salt it's usually smaller, and in an alloy it also counts how the atoms share the space.", "Our own script averages the atoms' charges, and gives any maximum of the density on a bond between two like atoms of a non-metal or metalloid to those atoms.", "Electrons between the atoms, as in an electride, count as an atom's unless the density has a maximum there.", "The values leave out spin–orbit coupling."], "values": {"mean_charges_e": {"Pt": -0.15, "Ag": 0.31, "Au": -0.08}, "mean_basin_volumes_Å3": {"Pt": 17.5, "Ag": 14.8, "Au": 17.4}}, "structure": {"cell": {"a": 5.871, "b": 7.807, "c": 2.927}, "sites": [["Pt", "2a", 0, 0, 0], ["Ag", "2b", 0.5, 0, 0], ["Au", "4f", 0.25, 0.25, 0.5]], "relaxed_in": "r²SCAN", "starting_structure": "a calculated one from the Alexandria database"}, "ground_state": {"method": "r²SCAN", "program": "our DFT code", "energy_above_hull_meV_per_atom": 5, "magnetic_order": "none"}, "run_times": {"this_property": ["Our DFT code, r²SCAN single point with Bader charges (4 atoms, 3,146 k-points): 31 s on 4 vCPUs (AMD EPYC)."]}}